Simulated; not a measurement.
{"formula": "C16H12ClFO2S", "space_group": "P-1", "property": "band gap", "method": {"name": "HSE06, without phonons or spin–orbit coupling, but for the values that name the coupling", "program": "dft", "known_error": ""}, "notes": ["Coordinates of k are in the reciprocal axes of the conventional cell."], "structure": {"cell": {"a": 7.192, "b": 9.306, "c": 10.618, "alpha": 101.02, "beta": 100.99, "gamma": 105.22}, "sites": [["C", "2i", 0.0939, 0.3621, 0.4019], ["C", "2i", 0.1566, 0.7078, 0.2845], ["C", "2i", 0.1783, 0.6811, 0.1556], ["C", "2i", 0.216, 0.8594, 0.356], ["C", "2i", 0.2153, 0.1146, 0.8633], ["C", "2i", 0.2244, 0.0479, 0.7373], ["C", "2i", 0.235, 0.3392, 0.3159], ["C", "2i", 0.2562, 0.805, 0.1044], ["C", "2i", 0.2676, 0.2732, 0.9042], ["C", "2i", 0.2803, 0.1396, 0.6516], ["C", "2i", 0.2821, 0.0668, 0.5187], ["C", "2i", 0.2968, 0.9844, 0.3068], ["C", "2i", 0.3184, 0.9575, 0.1771], ["C", "2i", 0.3285, 0.3681, 0.8245], ["C", "2i", 0.3318, 0.2999, 0.6975], ["C", "2i", 0.3393, 0.118, 0.4142], ["H", "2i", 0.0441, 0.6317, 0.6577], ["H", "2i", 0.0517, 0.2658, 0.4463], ["H", "2i", 0.0934, 0.6146, 0.3262], ["H", "2i", 0.1357, 0.5646, 0.0945], ["H", "2i", 0.1604, 0.4675, 0.4819], ["H", "2i", 0.1676, 0.2411, 0.2292], ["H", "2i", 0.1708, 0.0448, 0.9297], ["H", "2i", 0.1919, 0.9244, 0.7058], ["H", "2i", 0.2958, 0.4415, 0.2823], ["H", "2i", 0.3669, 0.4919, 0.8593], ["H", "2i", 0.3731, 0.3736, 0.6334], ["H", "2i", 0.3855, 0.0506, 0.1366], ["O", "2i", 0.206, 0.9091, 0.4831], ["O", "2i", 0.4087, 0.6989, 0.6811], ["S", "2i", 0.4556, 0.3085, 0.4091], ["Cl", "2i", 0.2792, 0.7648, 0.942], ["F", "2i", 0.2571, 0.3377, 0.0267]], "relaxed_in": "r²SCAN+rVV10", "starting_structure": "a measured one from the Crystallography Open Database"}, "values": {"band_gap_eV": 3.44, "gap_type": "indirect", "valence_top_at": "zone-boundary point k = (−0.5, 0.5, 0.5)", "conduction_bottom_at": "Γ", "least_direct_gap_eV": 3.5, "least_direct_gap_at": "Γ", "band_gap_with_spin_orbit_eV": 3.44}, "ground_state": {"method": "r²SCAN+rVV10", "program": "dft", "energy_above_hull_meV_per_atom": 248, "band_gap_eV": 2.76, "magnetic_order": "none"}, "notes_on_the_results": {"notes": ["Spin–orbit coupling doesn't change the gap in r²SCAN on this structure, and so is taken not to change HSE06's.", "The remaining notes are on the crystal's structure and ground state.", "Its volume ends 5% smaller than in the measured structure from which it began. The calculation leaves out thermal and zero-point expansion."]}, "run_times": {"this_property": ["HSE06 single point with band energies (66 atoms, 18 k-points, bands at 6 k-points): 69 s on 32 vCPUs (Intel Xeon).", "r²SCAN single point, 2 runs (66 atoms): 6 s (18 k-points) and 17 s (72 k-points) on 16 vCPUs (AMD EPYC).", "r²SCAN single point with band energies, 2 runs (66 atoms, 18 k-points): 24 s (bands at 29 k-points) and 52 s (bands at 86 k-points) on 16 vCPUs (Intel Xeon).", "r²SCAN+SOC single point with band energies (66 atoms, 18 k-points, with a search for the band edges over many further k-points): 26 s on 16 vCPUs (Intel Xeon).", "Together these used 70 vCPU-minutes.", "Of these, the runs added for a study of the band edges with spin–orbit coupling (methods run: r²SCAN, r²SCAN+SOC) used 33 vCPU-minutes.", "A calculation may also rest on runs that weren't added for it."]}}